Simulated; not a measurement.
{"formula": "Na2PdC2", "space_group": "P-3m1", "property": "Seebeck coefficient against doping and temperature", "of": {"carriers": "electrons"}, "method": {"name": "Boltzmann equation at a constant relaxation time, on r²SCAN's bands with spin–orbit coupling", "program": "The DFT code and BoltzTraP2 26.3.1", "known_error": "In our tests on 18 doped crystals with gaps under 1 eV in r²SCAN, it missed 76 measured coefficients by 24 μV/K in the median, and nine in ten by under 100."}, "notes": ["BoltzTraP2 interpolated the bands from 503 k-points that symmetry leaves distinct, and misses further points near the edges by about 1 meV.", "Each mass is that of one parabolic band with as many electrons and the same conductivity or Seebeck coefficient. Those are of the electrons alone, and count the undoped crystal's own among them.", "The values without an axis are for grains of all orientations side by side.", "While one sign of carrier conducts, the coefficient depends on how the relaxation time changes with energy, and not on its length. The second set of values has scattering in proportion to the density of states, which in doped crystals missed measurements by more, nearly always falling short, and sometimes had the wrong sign.", "The highest power factor is sought among the dopings of 10¹⁷ to 10²¹ per cm³ that give the coefficient the carriers' own sign, and leave the Fermi level within 0.5 eV of the gap.", "Doping only moves the Fermi level in the static crystal's bands, which is crude at 10²¹ per cm³. Phonon drag and polarons are left out, and whether the crystal can be so doped or so heated isn't calculated.", "The remaining notes are on the crystal's structure and ground state.", "In an intermetallic compound, boride, carbide or silicide of a transition metal, the gap in r²SCAN can be too wide as well as too narrow."], "caution": "Some of these results are doubtful; see the notes after them.", "structure": {"cell": {"a": 4.44, "c": 5.245}, "sites": [["Na", "2d", "1/3", "2/3", 0.2812], ["Pd", "1a", 0, 0, 0], ["C", "2c", 0, 0, 0.3799]], "relaxed_in": "r²SCAN", "starting_structure": "a calculated one from the Materials Project"}, "values": {"net_doping_per_cm3": [1e+18, 1e+19, 1e+20, 1e+21], "seebeck_coefficient_microvolt_per_K": {"300 K": [-429, -237, -83, -22], "600 K": [-522, -326, -147, -43], "900 K": [-464, -379, -194, -64]}, "seebeck_coefficient_with_scattering_by_density_of_states_microvolt_per_K": {"300 K": [-379, -190, -52, -5], "600 K": [-469, -274, -102, -11], "900 K": [-493, -324, -141, -23]}, "seebeck_coefficient_by_axis_microvolt_per_K": {"a": {"300 K": [-430, -238, -84, -20], "600 K": [-522, -326, -147, -40], "900 K": [-536, -379, -193, -58]}, "c": {"300 K": [-429, -237, -83, -23], "600 K": [-521, -326, -147, -46], "900 K": [-406, -378, -194, -68]}}, "conductivity_over_relaxation_time_1e18_per_ohm_m_s": {"300 K": [0.11, 1.1, 10, 77], "600 K": [0.11, 1.1, 10, 76], "900 K": [0.14, 1.0, 9.5, 74]}, "conductivity_over_relaxation_time_by_axis_1e18_per_ohm_m_s": {"a": {"300 K": [0.079, 0.78, 7.3, 53], "600 K": [0.074, 0.74, 7.0, 52], "900 K": [0.092, 0.7, 6.7, 50]}, "c": {"300 K": [0.18, 1.8, 17, 120], "600 K": [0.17, 1.7, 16, 120], "900 K": [0.23, 1.6, 15, 120]}}, "undoped_seebeck_coefficient_microvolt_per_K": {"600 K": -425, "900 K": -290}, "undoped_seebeck_coefficient_with_scattering_by_density_of_states_microvolt_per_K": {"600 K": -794, "900 K": -538}, "undoped_seebeck_coefficient_by_axis_microvolt_per_K": {"a": {"600 K": -813, "900 K": -541}, "c": {"600 K": -194, "900 K": -135}}, "undoped_conductivity_over_relaxation_time_1e18_per_ohm_m_s": {"600 K": 0.002, "900 K": 0.08}, "undoped_conductivity_over_relaxation_time_by_axis_1e18_per_ohm_m_s": {"a": {"600 K": 0.0011, "900 K": 0.046}, "c": {"600 K": 0.0038, "900 K": 0.15}}, "undoped_carriers_of_each_sign_per_cm3": {"600 K": 1.5e+16, "900 K": 6.2e+17}, "fermi_level_above_the_conduction_band_bottom_eV": {"300 K": [-0.07, 0.0, 0.12, 0.48], "600 K": [-0.19, -0.06, 0.1, 0.47], "900 K": [-0.31, -0.15, 0.06, 0.46]}, "conductivity_mass_in_electron_masses": {"300 K": [0.25, 0.25, 0.27, 0.37], "600 K": [0.27, 0.27, 0.28, 0.37], "900 K": [0.28, 0.28, 0.3, 0.38]}, "seebeck_mass_in_electron_masses": {"300 K": [0.61, 0.61, 0.63, 0.73], "600 K": [0.62, 0.63, 0.64, 0.73], "900 K": [0.64, 0.64, 0.65, 0.72]}, "highest_power_factor_over_relaxation_time_1e10_W_per_m_K2_s": {"300 K": 8.0, "600 K": 22, "900 K": 39}, "doping_at_that_power_factor_per_cm3": {"300 K": 4e+19, "600 K": 1e+20, "900 K": 2e+20}, "seebeck_coefficient_at_that_power_factor_microvolt_per_K": {"300 K": -133, "600 K": -137, "900 K": -136}, "gap_of_these_bands_eV": 0.94}, "ground_state": {"method": "r²SCAN", "program": "dft", "energy_above_hull_meV_per_atom": 23, "magnetic_order": "none"}, "notes_on_the_results": {"notes": ["The undoped crystal's own electrons and holes change the coefficient by 10 μV/K or more up to 10¹⁸ per cm³ at 900 K, and the second set's often at heavier doping and lower temperature too. Those values hang on the gap, and on giving electrons and holes the same relaxation time. r²SCAN usually makes a gap too narrow. HSE06 gives these bands a gap of 1.49 eV.", "The bands have a gap of 0.94 eV, against a gap of 1.02 eV without spin–orbit coupling.", "Within 0.3 eV of their bottom, the conduction bands have minima at L (3 valleys). Valleys with a barrier of under 15 meV between them count as one.", "The undoped values hang on the gap, and the coefficient above all on the assumption that electrons and holes have the same relaxation time. At 600 K they hold only for a perfect crystal, since a real one's defects can outnumber so few carriers. At 300 K the gap is too wide for the sums to give them."]}, "run_times": {"this_property": ["r²SCAN+SOC single point with band energies, 3 runs (5 atoms, 5×5×5 k-mesh): from 12 s (bands at 60 k-points) to 30 s (bands at 228 k-points) on 4 vCPUs (Intel Xeon 6975P-C), summing to 58 s.", "BoltzTraP2, band interpolation and Boltzmann transport (5 atoms, 6 bands, 503 irreducible k-points): 12 s on 4 vCPUs (AMD EPYC).", "BoltzTraP2, band interpolation and search for valleys (5 atoms, 6 bands, 503 irreducible k-points): 5 s on 4 vCPUs (AMD EPYC).", "Together these used 5.0 vCPU-minutes."]}}